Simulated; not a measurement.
{"formula": "Cd3ZnO4", "space_group": "Cmmm", "property": "relaxed structure and formation energy", "method": {"name": "r²SCAN", "program": "dft", "known_error": "On oxides and halides in our tests, it missed measured formation enthalpies by 0.07 eV per atom and volumes by 1% on average. Its competing phases and elements may have used one too. Put on one zero, their energies agreed within 0.13 meV per atom in nine of ten, but about one magnetic run in fifty ended in another state."}, "notes": ["A learned potential took the relaxation's first steps, and DFT finished it. No distortion of lower symmetry was looked for, except any that an order of spins or orbitals brings, so the crystal may be unstable against one.", "The hull is built from a list of measured and predicted phases of these elements, in the same method. Most of those were relaxed by a learned potential and then loosely by DFT, which in a few left the potential's cell as it was.", "A label such as Cd1 counts that element's sites, in the structure's order.", "The formation energy is relative to hcp Cd, hcp Zn and O₂ molecules.", "The gap of an oxide of Zn, Cd, In or tetravalent Sn in r²SCAN is often half the real one."], "caution": "Some of these results are doubtful; see the notes after them.", "structure": {"cell": {"a": 6.528, "b": 9.164, "c": 3.277}, "sites": [["Cd", "2a", 0, 0, 0], ["Cd", "4f", 0.25, 0.25, 0.5], ["Zn", "2b", 0.5, 0, 0], ["O", "4h", 0.2558, 0, 0.5], ["O", "4i", 0, 0.272, 0]], "relaxed_in": "r²SCAN", "before_relaxation": {"source": "a calculated one from the Alexandria database", "space_group": "Cmmm", "cell": {"a": 6.647, "b": 9.298, "c": 3.342}, "sites": [["Cd", "2a", 0, 0, 0], ["Cd", "4f", 0.25, 0.25, 0.5], ["Zn", "2b", 0.5, 0, 0], ["O", "4h", 0.2507, 0, 0.5], ["O", "4i", 0, 0.2766, 0]]}}, "values": {"formation_energy_eV_per_atom": -1.281, "energy_above_hull_meV_per_atom": 71, "cohesive_energy_eV_per_atom": 3.29, "band_gap_eV": 0.1, "gap_is_direct": true, "least_direct_gap_eV": 0.1, "density_g_per_cm3": 7.9, "volume_Å3_per_atom": 12.25, "magnetic_order": "none", "dimensions_of_bonding": 3, "is_polar": false, "nearest_neighbours_Å": {"Zn–O": 2.09, "Cd–O": 2.29}, "neighbours": {"Cd1": "6 O (4 at 2.34 and 2 at 2.49 Å) [CdO₆ octahedron]", "Cd2": "6 O (2 at 2.29 and 4 at 2.32 Å) [CdO₆ octahedron, angles 84 to 96°]", "Zn": "6 O (2 at 2.09 and 4 at 2.29 Å) [ZnO₆ octahedron]", "O1": "2 Zn at 2.29 Å and 4 Cd (2 at 2.29 and 2 at 2.34 Å)", "O2": "1 Zn at 2.09 Å and 5 Cd (4 at 2.32 and 1 at 2.49 Å)"}, "shortest_distances_of_other_pairs_Å": {"Cd–Cd": 3.26, "Cd–Zn": 3.26, "Zn–Zn": 3.28}, "lowest_mixture_of_other_formulas": [{"formula": "CdO", "space_group": "Fm-3m", "share_of_atoms": 0.75, "formation_energy_eV_per_atom": -1.257, "structure_is_from": "the Materials Project"}, {"formula": "ZnO", "space_group": "P6_3mc", "share_of_atoms": 0.25, "formation_energy_eV_per_atom": -1.636, "structure_is_from": "the Materials Project"}], "energy_above_that_mixture_meV_per_atom": 71}, "measured": ["Measured on ZnCd3O4 (alloy, Fm-3m): optical gap 2.8 eV."], "notes_on_the_results": {"notes": ["With a gap as narrow as this crystal's, r²SCAN can put the wrong valley lowest, as it does in Ge.", "Through its 6 O, Cd1 shares edges with 10 Cd and 2 Zn, and corners with 6 Zn. Through its 6 O, Cd2 shares edges with 8 Cd and 4 Zn, and corners with 6 Cd (Cd–O–Cd 170 to 178°). Through its 6 O, Zn shares edges with 10 Cd and 2 Zn, and corners with 6 Cd.", "Another structure of this formula, one from Alexandria in space group Pmn2_1, lies 9 meV per atom below the crystal. That structure has a formation energy of −1.289 eV per atom and 15.0 Å³ per atom, and is listed with 16 atoms in its primitive cell. On its own mesh of k-points, that structure's gap is 0.3 eV in r²SCAN (a full calculation, which looks between those k-points, may find it up to 1 eV narrower, or closed).", "No moments survive from a start with parallel spins.", "The band gap is direct, at Γ. The valence bands are as high at the zone-boundary point k = (0, 1, 0.5), to within 0.01 eV. Here k is in the reciprocal axes of the conventional cell."]}, "run_times": {"relaxation_and_ground_state": ["The learned potential PET-MAD, first guess at the structure, which DFT may not use (8 atoms): 12 s on 4 vCPUs (AMD EPYC).", "r²SCAN single point, 5 runs (8 atoms): from 7 s (120 k-points, light settings) to 12 s (384 k-points) on 4 vCPUs (AMD EPYC), summing to 47 s.", "r²SCAN relaxation (8 atoms, 225 k-points, 4 steps): 11 s on 4 vCPUs (AMD EPYC).", "r²SCAN single point with band energies, 2 runs (8 atoms, 240 k-points): 6 s (bands at 8 k-points) and 9 s (bands at 185 k-points) on 4 vCPUs (AMD EPYC).", "Together these used 5.7 vCPU-minutes."]}}